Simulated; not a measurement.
{"formula": "WRh3", "space_group": "P6_3/mmc", "property": "phonon-limited electrical resistivity", "method": {"name": "Harmonic phonons and their coupling to the electrons by linear response in PBEsol, with spin–orbit coupling, and then the Boltzmann equation, whose result our own script scales to the converged plasma energy", "program": "dft", "known_error": "In our tests on 16 heavy metals it gave 0.6 to 1.3 times the measured resistivities, and typically 0.85 times."}, "notes": ["The mesh of phonons stands for a supercell 13 Å wide. The electrons' smearing of 0.4 eV, with which the phonons were calculated, can hide a weak charge-density wave. For the sums over the Fermi surface, the phonons and their coupling were interpolated onto a much denser mesh.", "The resistivity that is given without an axis is the inverse of the conductivity's mean over directions, the mean free path is a mean too, and the plasma energy a root mean square.", "In our tests on 19 superconductors, which were without spin–orbit coupling, λ in PBEsol missed the value inferred from experiment by a factor of 1.4 on average.", "It's in PBEsol since we don't run r²SCAN's linear response with spin–orbit coupling."], "caution": "Some of these results are doubtful; see the notes after them.", "structure": {"cell": {"a": 5.467, "c": 4.34}, "sites": [["W", "2c", "1/3", "2/3", 0.25], ["Rh", "6h", 0.8331, 0.6662, 0.25]], "relaxed_in": "r²SCAN", "starting_structure": "a measured one from the Crystallography Open Database"}, "values": {"resistivity_300K_microohm_cm": 20, "resistivity_by_axis_300K_microohm_cm": {"a": 22, "c": 18}, "resistivity_rise_300K_percent_per_K": 0.38, "resistivity_77K_microohm_cm": 2.5, "resistivity_of_8nm_wire_along_best_of_three_axes_300K_microohm_cm": 24, "current_weighted_mean_free_path_300K_nm": 6.6, "drude_lifetime_300K_fs": 12, "electronic_thermal_conductivity_by_wiedemann_franz_300K_W_per_m_K": 36, "plasma_energy_eV": 4.4, "plasma_energy_by_axis_eV": {"a": 4.3, "c": 4.7}, "root_mean_square_fermi_speed_1e6_m_per_s": 0.36, "states_of_both_spins_at_fermi_level_per_eV_per_atom": 0.78, "electron_phonon_coupling_lambda": 0.37, "transport_electron_phonon_coupling": 0.36, "phonon_energy_below_which_half_of_the_transport_coupling_lies_meV": 22, "phonon_energy_below_which_half_of_the_resistivity_at_77K_lies_meV": 19}, "ground_state": {"method": "r²SCAN", "program": "dft", "energy_above_hull_meV_per_atom": 0, "magnetic_order": "none"}, "notes_on_the_results": {"notes": ["The values aren't for the structure given, but for the one to which it relaxes again in PBEsol without spin–orbit coupling, where its volume is 1.3% smaller.", "In μΩ cm, the resistivity is 1207 times the transport coupling, λ_tr, over the square of the plasma energy in eV, times 0.94 for how fully 300 K excites the phonons, and times 0.97 for the rest: the current favours the states that scatter least, and the bands change within kT of the Fermi level. The rise with temperature and the value at 77 K are by Ziman's formula, which at 77 K lay 10 to 80% above the full Boltzmann equation in our tests.", "The wire is a square one along c, the best of three directions at right angles, whose walls scatter every electron diffusely. Wires in other directions may differ: in our two tests on cubic metals, they gave up to 7% more in NiAl, and about twice as much in ReO₃.", "The mean free path isn't scaled to the converged plasma energy, and its convergence with the mesh for the Fermi surface wasn't checked. With an eighth of the points on the mesh for the Fermi surface, the resistivity comes out within 1%, and the wire's differs by 1%. The full mesh's density of states is within 3% of the converged one. The phonons' own mesh wasn't refined. The phonons were calculated directly at none of the wavevectors that would double the primitive cell, so an instability there could be missed."]}, "run_times": {"this_property": ["PBEsol single point, 2 runs (8 atoms): 5 s (150 k-points) and 11 s (972 k-points) on 4 vCPUs (AMD EPYC).", "PBEsol relaxation (8 atoms, 441 k-points, 7 steps): 13 s on 4 vCPUs (AMD EPYC).", "PBEsol+SOC DFPT electron–phonon coupling with its ground state, Boltzmann resistivity and Eliashberg equations (8 atoms, 9×9×9 k-mesh, 3×3×3 q-mesh, 20×20×20 fine k- and q-mesh): 19 min on 60 vCPUs (AMD EPYC).", "Together these used 19 vCPU-hours."]}}